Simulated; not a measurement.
{"fragment": "HCN", "formula": "CHN", "face": "NiSi₂(111)", "about": "Part of a network of reactions for the thermal atomic layer deposition of NiSi2 on itself. The slab was cut from the crystal at rev-vdW-DF2's lattice (a = 5.437 Å), and is 10.9 Å thick, with its lowest 50% of atoms held and Si outermost. In rev-vdW-DF2 it had the lowest surface energy of 18 endings of 9 low-index faces that aren't polar, each in its smallest cell, at chemical potentials midway between those of the film's equilibria with its two neighbouring solids. In rev-vdW-DF2's tests of this slab with Cl, CO and an adatom, a finer k-mesh than the energies' moved an energy of adsorption by up to 0.02 eV (2.5%), a wider cell (where the site was the same) by 0.009 eV (1.1%), and more held layers by 0.01 eV (1.2%), where the percentages are of those energies' mean size.", "method": "Plane-wave PAW DFT. rev-vdW-DF2 made the structures and vibrations, from starts that learned potentials proposed, and r²SCAN+rVV10, optB88-vdW and RPBE are single points on those structures. optB88-vdW is close kin to rev-vdW-DF2, so their agreement shows little, and RPBE has no dispersion, so it binds large fragments too weakly. A star marks what is adsorbed. Each fragment is alone in its cell on a clean face, where a film that grows is crowded and rough. Energies are electronic, with no zero-point energy unless they say so. The slab is Ni36Si72, with its lowest 54 atoms held, in a cell of 1.15 nm² by 27.5 Å, with a dipole correction. Its k-mesh is 2×2 shifted for structures and 3×3 shifted for energies, which are extrapolated from a Gaussian smearing of 0.2 eV. Each energy had a search for lower electronic states. rev-vdW-DF2's also tested for a magnet, and the other methods have spin only where it found one. Free molecules and solids were relaxed in rev-vdW-DF2 too, in cells and meshes of their own, and each method has one cutoff for them and the slab. Atoms count as bonded within 1.22 times the sum of their covalent radii plus 0.1 Å, and hollows of different stacking aren't told apart. Wavenumbers are with the slab held still, so by the reduced mass the stretch of a bond to one of its atoms is too low, by up to about half where that atom is much the lighter.", "search": "The learned potential PET-MAD relaxed 40 starts, which were made by docking it at random sites. It then tried 16 changes to the lowest. Another learned potential relaxed 96 more starts. DFT relaxed 5 of the proposed structures.", "known_errors": ["Against 9 binding energies of H, O and small molecules on Ru, Rh and Ir, derived from measurements, the mean absolute error was 0.33 eV (29% of the mean size) in rev-vdW-DF2, 0.49 (43%) in r²SCAN+rVV10, 0.33 (29%) in optB88-vdW and 0.29 (25%) in RPBE. In rev-vdW-DF2, all of them were too strong. RPBE's error is mostly that of NH₃ and two alkanes, which it binds too weakly or not at all. In rev-vdW-DF2, 7 differences between them of over 0.2 eV (0.61 on average) were 25% off, and 100% had the right sign. So rev-vdW-DF2 missed our pass mark (0.2 eV and 25%, with differences under 50% off and 85% right in sign). Trends between faces are barely tested. No measured case had a halogen, a precursor or a large ligand, or was on Mo or a compound.", "A random 75 early fragments were searched again, about three times as hard and from another seed. In rev-vdW-DF2 that found a state over 0.1 eV lower (3% of a mean formation energy) in 6 of them, by at most 0.8 eV. The larger ones among them had had about 50 to 65 starts on PET-MAD, where later ones have 112."], "adsorption_energy_eV": {"reaction": "HCN(g) → HCN*", "rev-vdW-DF2": -0.84, "r²SCAN+rVV10": -0.88, "optB88-vdW": -0.86, "RPBE": -0.34, "range": "0.54 eV, 74% of their mean size (0.04 eV without RPBE)", "signs": "agree"}, "formation_energy_eV": {"reaction": "CH4(g) + NH3(g) → HCN* + 3 H2(g)", "rev-vdW-DF2": 2.38, "r²SCAN+rVV10": 2.7, "optB88-vdW": 2.23, "RPBE": 2.86, "range": "0.63 eV, 25% of their mean size (0.47 eV without RPBE)", "signs": "agree"}, "desorption": {"about": "Whole, by detailed balance with an ideal gas, assuming that every collision sticks with no barrier, on 15 sites a nm². It may react sooner. The adsorbate's atoms vibrate harmonically on a rigid slab, with imaginary modes and those under 50 cm⁻¹ raised to that, which understates the entropy of what is loosely bound.", "°C": [200, 300, 400], "rev-vdW-DF2_zero_point_change_on_adsorbing_eV": 0.07, "free_energy_of_adsorption_at_10_Pa_eV": {"rev-vdW-DF2": [0.4, 0.66, 0.91], "r²SCAN+rVV10": [0.36, 0.61, 0.86], "optB88-vdW": [0.37, 0.63, 0.88]}, "log10_rate_constant_per_s": {"rev-vdW-DF2": [8.5, 9.9, 10.9], "r²SCAN+rVV10": [8.0, 9.5, 10.6], "optB88-vdW": [8.2, 9.7, 10.7], "range": [0.5, 0.4, 0.3]}, "unbound_at_this_structure_or_too_weakly_bound_for_a_rate_in": ["RPBE"]}, "in_rev-vdW-DF2": {"bonded": "C to 1 Si; N to 1 Si", "bonds_to_the_slab_Å": {"C1–Si(s)": [2.01], "N3–Si(s)": [1.79]}, "own_bonds_Å": {"C1–H2": 1.1, "C1–N3": 1.28}, "bader_charge_e": -1.26, "bader_charges_e": {"C1": 0.17, "H2": 0.06, "N3": -1.48}, "work_function_eV": {"clean": 4.74, "with_it": 4.77}, "largest_move_of_a_slab_atom_Å": 0.27, "wavenumbers_cm-1": "125 278 343 423 505 747 1190 1481 2917", "poses_and_their_eV_above_it_on_the_structures_mesh": [["C to 1 Si; N to 1 Si", 0.0], ["C to 1 Ni and 1 Si; N to 1 Ni and 1 Si", 0.16], ["C to 1 Si; N to 1 Ni and 1 Si", 0.19], ["C to 1 Ni and 1 Si; N to 1 Si", 0.4], ["C to 1 Ni and 1 Si; N to 2 Si", 0.41]], "structure_Å": "C1 0.00 0.00 1.71; H2 -0.08 0.57 2.66; N3 -0.59 -1.13 1.62; Si(s) 0.86 0.88 0.13; Si(s) -0.87 -2.08 0.13"}, "run_times": ["a search for a fragment's poses with the learned potential PET-MAD (111 atoms): 345 s on 16 vCPUs (AMD EPYC).", "relaxations with a learned potential, and not DFT (111 atoms): 5 s on one shared H100.", "rev-vdW-DF2 relaxation of a slab, 6 runs (108 to 111 atoms): 33 to 138 s each on 16 vCPUs (AMD EPYC).", "rev-vdW-DF2 single point on a slab, with a search for lower electronic states, 3 runs (108 to 111 atoms): 26 to 465 s each on 16 vCPUs (AMD EPYC).", "r²SCAN+rVV10 single point on a slab, with a search for lower electronic states, 2 runs (108 to 111 atoms): 128 to 254 s each on 16 vCPUs (AMD EPYC).", "optB88-vdW single point on a slab, with a search for lower electronic states, 2 runs (108 to 111 atoms): 47 to 96 s each on 16 vCPUs (AMD EPYC).", "RPBE single point on a slab, with a search for lower electronic states, 2 runs (108 to 111 atoms): 45 to 64 s each on 16 vCPUs (AMD EPYC).", "rev-vdW-DF2 force constants of an adsorbate by finite differences in the DFT code (111 atoms): 404 s on 16 vCPUs (AMD EPYC)."]}